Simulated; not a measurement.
{"material": "amorphous SiO₂/largely crystalline HfO₂ with an oxide layer of 75% B and 25% Nb", "family": "dipole layers between amorphous silica and largely crystalline hafnia", "design": {"dopant": "Nb", "codopant": "B", "share": 75}, "added_cations_1e14_per_cm2": {"B": 5.44, "Nb": 1.81}, "method": "Learned potentials made this structure. NEP89 quenched the two films, and PET-MAD relaxed them, and then, with every mass set to 25 u, melted the middle of the stack at 5000 K, held it at 3200 K for 4.5 ps, cooled it to 1400 K in 9 ps and then to 100 K, and relaxed it. r²SCAN at 500 eV (PAW, Γ point, dipole correction) then relaxed it for up to 12 steps, towards 0.12 eV/Å. Atoms tagged 0 stayed where the potentials put them, and those tagged 2 moved as one body. The undoped stacks' and crystalline oxides' values were calculated beforehand in the DFT code, with the same PAW files. A threshold shift is the vacuum step of a blank, which is the same stack with a layer of HfO₂, less this stack's.", "check_against_measurements": "This method missed its check: for six elements, differences between mean shifts were 0.32 V off, where 0.25 was allowed and predicting no change gives 0.44. That supports a large change's direction, and not its size. The other quantities are unchecked. No measured shift was compared for B. No measured shift was compared for Nb.", "limits": "There is no silicon channel, gate metal or fixed charge, and the layer was put at the interface by hand. The potentials have no explicit long-range electrostatics. PET-MAD's energies favour large dipoles more than r²SCAN's do, so it probably exaggerates differences between layers. The slab's free faces can set its gap. The melt's height is fixed by an assumed volume for each oxide, which the added thickness mostly repeats.", "note": "This is one small glass. Its step scatters from glass to glass by 0.6 to 1.2 V, depending on the layer, so only the mean of many is a prediction. A state's shares are as the DFT code divides it among the atoms, and another division would give other shares.", "zero_of_the_shifts": "The blank only adds HfO₂ to HfO₂, which should shift nothing, yet its vacuum step lies 0.26 ± 0.05 V from that of the stack with no layer, for an unknown cause. So the zero of these shifts is unsure by about that much, and those from the blank were mostly more negative than the measured ones. This layer's mean shift is negative from the blank and positive from the stack with no layer, so the calculation doesn't show which way it moves a threshold.", "threshold_shift_of_all_cells_V": {"mean": -0.099, "standard_error": 0.079, "cells": 126, "mean_from_the_stack_with_no_layer": 0.168}, "r2SCAN": {"vacuum_step_hafnia_less_silica_eV": -3.48, "slab_gap_eV": 1.6, "highest_filled_state_shares": {"Si": 0.04, "O": 0.96, "Hf": 0.0, "B": 0.0, "Nb": 0.0}, "lowest_empty_state_shares": {"Si": 0.0, "O": 0.35, "Hf": 0.11, "B": 0.0, "Nb": 0.54}, "threshold_shift_V": 1.696, "largest_force_left_eV_per_angstrom": 0.115, "dopants": {"B": {"effective_coordination_number": 2.93, "oxygen_bond_angstrom": 1.37, "share_of_its_oxygens_on_Si": 0.41, "share_of_its_oxygens_on_Hf": 0.59}, "Nb": {"effective_coordination_number": 4.75, "oxygen_bond_angstrom": 1.923, "share_of_its_oxygens_on_Si": 0.2, "share_of_its_oxygens_on_Hf": 0.8}}, "Si_O_Si_bridges": 44, "oxygens_on_one_Si": 9, "O_O_bonds": 0}, "structure_from_the_learned_potentials": {"cell_angstrom": [10.5, 10.5, 29.0], "elements": "Si Si Si O O Si O Si O O O O O Si O Si O Si O O O Si O O Si O O O O O Si Si Si O Si Si O Si O O O O Si O Si O O O O O Si Si O O O Si Si O O O Si O O Si O O O O O O O O O O Hf O Hf Hf Hf O O Hf O O O O O O Hf Hf O Hf Hf O O Hf Hf O O Hf Hf Hf O O O Hf O Hf O Hf Hf O O O O O Hf O O Hf O O O O O O O O O O Hf O O O O O Hf O O Hf O O O Hf O O B B O O O B B O B O Nb Nb O B O O O O O O", "tags": "0111111110000101010111011111001000110011111001111100000000010000100101112111222211211221122121221212212121112212111211221111212112112221212222211111111111111111111111", "positions_angstrom": [[6.223, 4.49, 6.596], [6.255, 4.576, 9.598], [8.267, 2.575, 10.735], [3.417, 2.786, 11.552], [3.011, 4.88, 14.946], [1.3, 5.835, 10.732], [0.976, 4.963, 9.403], [9.486, 7.262, 11.932], [10.425, 5.974, 11.577], [4.187, 0.811, 5.945], [7.568, 8.087, 6.047], [6.368, 3.982, 8.124], [7.666, 4.291, 5.848], [3.039, 7.754, 14.042], [9.73, 7.758, 7.528], [4.272, 1.472, 11.883], [4.166, 2.169, 8.14], [7.006, 2.336, 13.26], [9.373, 4.705, 7.782], [8.362, 2.419, 12.373], [3.498, 0.627, 13.016], [2.079, 10.342, 13.039], [4.89, 8.663, 6.4], [0.905, 0.743, 13.704], [5.786, 7.562, 12.715], [7.046, 5.923, 9.614], [8.161, 7.355, 11.098], [6.635, 9.228, 10.474], [3.679, 10.112, 8.239], [10.27, 10.38, 7.256], [7.27, 10.31, 9.485], [9.988, 9.17, 8.27], [6.169, 7.696, 6.856], [6.127, 0.39, 8.421], [6.814, 7.529, 10.087], [3.864, 4.321, 11.394], [9.416, 6.224, 5.499], [9.2, 7.764, 5.993], [9.57, 3.225, 10.024], [2.477, 5.098, 11.543], [4.283, 8.009, 13.101], [10.343, 8.565, 11.436], [1.191, 8.753, 10.528], [8.571, 9.499, 8.947], [10.389, 3.931, 8.795], [5.633, 7.122, 11.209], [7.95, 1.115, 10.171], [6.964, 3.512, 10.589], [1.926, 7.312, 10.465], [6.804, 8.753, 13.203], [9.216, 4.729, 6.152], [3.746, 9.859, 6.619], [6.428, 7.874, 8.48], [5.076, 3.48, 5.99], [2.205, 9.547, 6.078], [0.645, 10.102, 5.923], [0.906, 2.618, 6.253], [0.977, 9.071, 8.89], [0.717, 1.18, 5.451], [4.68, 4.625, 10.051], [3.995, 2.358, 6.519], [5.842, 6.102, 6.558], [2.51, 2.918, 6.127], [4.596, 0.791, 8.902], [4.438, 0.72, 10.482], [0.59, 2.769, 7.873], [10.373, 3.712, 5.576], [1.928, 9.88, 11.464], [10.183, 8.895, 5.227], [2.894, 5.934, 18.066], [5.724, 1.839, 12.439], [4.798, 4.674, 12.674], [9.798, 4.743, 21.95], [7.87, 8.624, 19.498], [4.732, 4.695, 18.396], [5.525, 8.348, 17.859], [1.049, 0.608, 22.243], [6.298, 8.516, 23.34], [2.794, 3.269, 23.343], [6.298, 9.99, 21.951], [4.605, 6.044, 19.992], [9.899, 2.366, 19.638], [6.298, 2.017, 21.758], [1.027, 6.638, 20.045], [6.501, 6.095, 18.036], [4.546, 1.973, 23.715], [1.048, 1.978, 23.716], [4.583, 0.842, 20.146], [6.329, 2.093, 19.642], [9.798, 3.271, 23.343], [2.799, 9.993, 21.957], [9.671, 7.368, 19.569], [6.295, 3.268, 23.342], [1.059, 3.411, 19.696], [1.048, 7.226, 23.716], [9.801, 8.52, 23.344], [8.313, 10.227, 18.312], [2.798, 2.02, 21.757], [3.006, 3.654, 17.876], [4.548, 0.606, 22.242], [4.546, 5.854, 22.236], [5.919, 7.228, 16.264], [6.301, 7.266, 21.753], [9.295, 6.153, 18.081], [8.044, 1.973, 23.714], [1.119, 10.406, 17.999], [4.544, 8.629, 20.082], [2.727, 2.312, 19.626], [8.049, 7.223, 23.709], [1.047, 5.859, 22.24], [6.24, 7.471, 19.657], [1.044, 4.42, 23.769], [8.129, 3.491, 19.99], [2.564, 8.899, 18.418], [8.845, 5.478, 15.231], [4.546, 4.414, 23.764], [10.189, 4.061, 15.75], [1.102, 0.845, 20.018], [9.804, 2.022, 21.759], [2.799, 8.518, 23.342], [3.807, 7.129, 15.431], [0.81, 4.579, 14.194], [8.21, 9.94, 16.338], [8.091, 0.925, 20.068], [8.046, 4.415, 23.765], [7.955, 6.108, 20.153], [9.8, 9.992, 21.956], [6.173, 6.234, 13.727], [5.578, 9.243, 15.538], [6.297, 4.74, 21.95], [2.866, 7.318, 19.608], [9.85, 1.038, 18.124], [4.549, 7.221, 23.709], [2.797, 7.27, 21.756], [9.808, 7.272, 21.757], [10.178, 9.014, 18.53], [8.047, 5.855, 22.238], [2.967, 0.918, 18.126], [2.795, 4.742, 21.954], [8.048, 0.604, 22.243], [4.55, 9.663, 23.767], [8.046, 9.664, 23.768], [1.05, 9.668, 23.773], [4.444, 10.033, 18.609], [9.248, 3.574, 17.713], [7.713, 7.552, 15.434], [8.6, 6.698, 14.694], [0.577, 1.045, 15.032], [6.709, 3.858, 13.846], [1.012, 0.247, 16.071], [4.577, 3.309, 19.844], [3.85, 5.715, 15.543], [2.2, 4.772, 17.642], [1.956, 6.611, 13.72], [1.883, 5.336, 14.222], [10.33, 2.158, 15.29], [7.132, 9.774, 14.808], [8.057, 4.757, 18.53], [2.22, 9.109, 14.103], [5.913, 4.883, 13.393], [7.182, 1.136, 14.37], [9.168, 7.219, 13.553], [6.29, 0.525, 18.264], [1.072, 4.78, 16.97], [4.926, 5.331, 16.286], [6.42, 3.55, 18.114]]}, "structure_after_r2SCAN": {"cell_angstrom": [10.5, 10.5, 29.0], "elements": "Si Si Si O O Si O Si O O O O O Si O Si O Si O O O Si O O Si O O O O O Si Si Si O Si Si O Si O O O O Si O Si O O O O O Si Si O O O Si Si O O O Si O O Si O O O O O O O O O O Hf O Hf Hf Hf O O Hf O O O O O O Hf Hf O Hf Hf O O Hf Hf O O Hf Hf Hf O O O Hf O Hf O Hf Hf O O O O O Hf O O Hf O O O O O O O O O O Hf O O O O O Hf O O Hf O O O Hf O O B B O O O B B O B O Nb Nb O B O O O O O O", "tags": "0111111110000101010111011111001000110011111001111100000000010000100101112111222211211221122121221212212121112212111211221111212112112221212222211111111111111111111111", "positions_angstrom": [[6.223, 4.49, 6.596], [6.264, 4.604, 9.581], [8.25, 2.595, 10.714], [3.466, 2.857, 11.514], [3.077, 5.017, 14.829], [1.301, 5.853, 10.715], [0.982, 4.963, 9.403], [9.495, 7.291, 11.913], [10.42, 5.998, 11.553], [4.187, 0.811, 5.945], [7.568, 8.087, 6.047], [6.368, 3.982, 8.124], [7.666, 4.291, 5.848], [3.058, 7.903, 13.967], [9.73, 7.758, 7.528], [4.294, 1.537, 11.86], [4.166, 2.169, 8.14], [7.008, 2.455, 13.239], [9.373, 4.705, 7.782], [8.363, 2.489, 12.358], [3.486, 0.722, 12.991], [2.071, 10.446, 12.973], [4.89, 8.663, 6.4], [0.893, 0.868, 13.612], [5.804, 7.677, 12.657], [7.094, 5.928, 9.642], [8.13, 7.39, 11.153], [6.638, 9.241, 10.471], [3.679, 10.112, 8.239], [10.27, 10.38, 7.256], [7.273, 10.32, 9.478], [9.988, 9.17, 8.27], [6.169, 7.696, 6.856], [6.127, 0.39, 8.421], [6.816, 7.542, 10.07], [3.882, 4.397, 11.356], [9.416, 6.224, 5.499], [9.2, 7.764, 5.993], [9.559, 3.239, 10.021], [2.475, 5.13, 11.548], [4.316, 8.183, 13.054], [10.349, 8.59, 11.42], [1.196, 8.774, 10.51], [8.571, 9.499, 8.947], [10.389, 3.931, 8.795], [5.61, 7.161, 11.183], [7.941, 1.118, 10.194], [6.928, 3.509, 10.576], [1.929, 7.332, 10.471], [6.834, 8.861, 13.163], [9.216, 4.729, 6.152], [3.746, 9.859, 6.619], [6.428, 7.874, 8.48], [5.076, 3.48, 5.99], [2.205, 9.547, 6.078], [0.645, 10.102, 5.923], [0.906, 2.618, 6.253], [0.977, 9.071, 8.89], [0.717, 1.18, 5.451], [4.686, 4.715, 10.013], [3.995, 2.358, 6.519], [5.842, 6.102, 6.558], [2.51, 2.918, 6.127], [4.596, 0.791, 8.902], [4.466, 0.74, 10.489], [0.59, 2.769, 7.873], [10.373, 3.712, 5.576], [1.92, 9.925, 11.43], [10.183, 8.895, 5.227], [2.961, 6.135, 17.978], [5.728, 1.89, 12.47], [4.818, 4.786, 12.627], [9.905, 5.003, 21.828], [7.971, 8.833, 19.363], [4.831, 4.904, 18.283], [5.536, 8.496, 17.754], [1.156, 0.868, 22.121], [6.404, 8.776, 23.218], [2.9, 3.529, 23.22], [6.404, 10.25, 21.829], [4.712, 6.274, 19.874], [9.997, 2.598, 19.509], [6.404, 2.277, 21.636], [1.134, 6.875, 19.941], [6.596, 6.29, 17.912], [4.652, 2.233, 23.593], [1.154, 2.238, 23.593], [4.682, 1.077, 20.024], [6.434, 2.307, 19.514], [9.904, 3.531, 23.221], [2.906, 10.253, 21.835], [9.776, 7.594, 19.44], [6.401, 3.528, 23.22], [1.162, 3.633, 19.595], [1.154, 7.486, 23.594], [9.907, 8.78, 23.222], [8.428, 10.434, 18.185], [2.905, 2.28, 21.635], [3.093, 3.862, 17.778], [4.654, 0.866, 22.12], [4.652, 6.114, 22.114], [5.956, 7.391, 16.137], [6.407, 7.526, 21.631], [9.404, 6.368, 17.971], [8.15, 2.233, 23.592], [1.224, 10.618, 17.888], [4.657, 8.873, 19.989], [2.834, 2.535, 19.501], [8.155, 7.483, 23.587], [1.154, 6.119, 22.118], [6.334, 7.696, 19.523], [1.15, 4.68, 23.647], [8.23, 3.735, 19.895], [2.662, 9.117, 18.318], [8.84, 5.559, 15.229], [4.653, 4.674, 23.642], [10.263, 4.209, 15.649], [1.207, 1.079, 19.908], [9.91, 2.282, 21.637], [2.905, 8.778, 23.22], [3.813, 7.276, 15.357], [0.867, 4.715, 14.111], [8.303, 10.04, 16.259], [8.2, 1.164, 19.956], [8.152, 4.675, 23.643], [8.056, 6.332, 20.031], [9.907, 10.252, 21.834], [6.153, 6.363, 13.721], [5.661, 9.41, 15.467], [6.403, 5.0, 21.828], [2.971, 7.54, 19.481], [9.957, 1.254, 18.012], [4.656, 7.481, 23.587], [2.903, 7.53, 21.634], [9.915, 7.532, 21.634], [10.288, 9.23, 18.423], [8.153, 6.115, 22.116], [3.065, 1.134, 18.012], [2.901, 5.002, 21.832], [8.154, 0.864, 22.12], [4.656, 9.923, 23.645], [8.153, 9.924, 23.646], [1.156, 9.928, 23.65], [4.541, 10.243, 18.489], [9.368, 3.774, 17.647], [7.769, 7.663, 15.396], [8.634, 6.786, 14.673], [0.616, 1.2, 14.932], [6.718, 3.98, 13.811], [1.096, 0.431, 15.974], [4.681, 3.533, 19.735], [3.89, 5.865, 15.442], [2.272, 4.974, 17.54], [2.003, 6.744, 13.615], [1.95, 5.469, 14.109], [10.362, 2.305, 15.208], [7.212, 9.92, 14.713], [8.164, 4.982, 18.418], [2.208, 9.234, 14.066], [5.917, 5.0, 13.356], [7.212, 1.296, 14.401], [9.221, 7.276, 13.544], [6.399, 0.725, 18.162], [1.15, 4.972, 16.861], [4.964, 5.494, 16.196], [6.527, 3.756, 18.012]]}, "run_times": ["melt and quench of 2 cells with the learned potential PET-MAD, 64 runs (166 atoms): 2,622 to 7,358 s each on 4 vCPUs (AMD EPYC, Intel Xeon).", "r²SCAN relaxation, 128 runs (166 atoms): 108 to 1,376 s each on 16 vCPUs (AMD EPYC, Intel Xeon).", "HSE06 single point, 4 runs (166 atoms): 600 to 848 s each on 16 vCPUs (AMD EPYC, Intel Xeon)."]}